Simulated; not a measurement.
{"formula": "BaAg2SiSe4", "space_group": "I-42m", "property": "Seebeck coefficient against doping and temperature", "of": {"carriers": "electrons"}, "method": {"name": "Boltzmann equation at a constant relaxation time, on HSE06's bands with spin–orbit coupling, as our own script fitted them to its levels and r²SCAN's", "program": "The DFT code and BoltzTraP2 26.3.1", "known_error": "In our tests on 16 doped crystals with gaps under 1 eV in r²SCAN, it missed 66 measured coefficients by 20 μV/K in the median, and nine in ten by under 70."}, "notes": ["BoltzTraP2 interpolated the bands from 92 k-points that symmetry leaves distinct, and misses further points near the edges by about 1 meV.", "Each mass is that of one parabolic band with as many electrons and the same conductivity or Seebeck coefficient.", "The values without an axis are for grains of all orientations side by side.", "While one sign of carrier conducts, the coefficient depends on how the relaxation time changes with energy, and not on its length. The second set of values has scattering in proportion to the density of states, which in doped crystals missed measurements by more, nearly always falling short, and sometimes had the wrong sign.", "The highest power factor is sought among the dopings of 10¹⁷ to 10²¹ per cm³ that give the coefficient the carriers' own sign, and leave the Fermi level within 0.5 eV of the gap.", "Doping only moves the Fermi level in the static crystal's bands, which is crude at 10²¹ per cm³. Phonon drag and polarons are left out, and whether the crystal can be so doped or so heated isn't calculated.", "The remaining notes are on the crystal's structure and ground state.", "r²SCAN+rVV10 puts Cu's and Ag's filled d levels too high, so such a compound's gap is typically 0.6 to 1.1 eV too narrow, and can close."], "caution": "Some of these results are doubtful; see the notes after them.", "values": {"net_doping_per_cm3": [1e+18, 1e+19, 1e+20, 1e+21], "seebeck_coefficient_microvolt_per_K": {"300 K": [-282, -112, -30, null], "600 K": [-372, -186, -60, null], "900 K": [-428, -237, -88, null]}, "seebeck_coefficient_with_scattering_by_density_of_states_microvolt_per_K": {"300 K": [-232, -76, -14, null], "600 K": [-319, -138, -27, null], "900 K": [-371, -182, -41, null]}, "seebeck_coefficient_by_axis_microvolt_per_K": {"a": {"300 K": [-282, -113, -31, null], "600 K": [-373, -187, -60, null], "900 K": [-430, -238, -88, null]}, "c": {"300 K": [-280, -110, -28, null], "600 K": [-369, -182, -57, null], "900 K": [-424, -232, -87, null]}}, "conductivity_over_relaxation_time_1e18_per_ohm_m_s": {"300 K": [0.15, 1.4, 12, null], "600 K": [0.14, 1.4, 12, null], "900 K": [0.13, 1.3, 11, null]}, "conductivity_over_relaxation_time_by_axis_1e18_per_ohm_m_s": {"a": {"300 K": [0.17, 1.6, 14, null], "600 K": [0.16, 1.6, 14, null], "900 K": [0.15, 1.5, 13, null]}, "c": {"300 K": [0.1, 0.96, 7.3, null], "600 K": [0.094, 0.91, 7.2, null], "900 K": [0.088, 0.85, 7.0, null]}}, "undoped_seebeck_coefficient_microvolt_per_K": {"600 K": -412, "900 K": -287}, "undoped_seebeck_coefficient_with_scattering_by_density_of_states_microvolt_per_K": {"600 K": -831, "900 K": -580}, "undoped_seebeck_coefficient_by_axis_microvolt_per_K": {"a": {"600 K": -407, "900 K": -285}, "c": {"600 K": -431, "900 K": -292}}, "undoped_conductivity_over_relaxation_time_1e18_per_ohm_m_s": {"600 K": 1.9e-05, "900 K": 0.0017}, "undoped_conductivity_over_relaxation_time_by_axis_1e18_per_ohm_m_s": {"a": {"600 K": 2.2e-05, "900 K": 0.002}, "c": {"600 K": 1.2e-05, "900 K": 0.0011}}, "undoped_carriers_of_each_sign_per_cm3": {"600 K": 93000000000000.0, "900 K": 8900000000000000.0}, "fermi_level_above_the_conduction_band_bottom_eV": {"300 K": [-0.02, 0.08, 0.36, null], "600 K": [-0.09, 0.05, 0.35, null], "900 K": [-0.19, 0.01, 0.33, null]}, "conductivity_mass_in_electron_masses": {"300 K": [0.19, 0.2, 0.24, null], "600 K": [0.2, 0.21, 0.25, null], "900 K": [0.21, 0.22, 0.25, null]}, "seebeck_mass_in_electron_masses": {"300 K": [0.19, 0.19, 0.22, null], "600 K": [0.19, 0.2, 0.22, null], "900 K": [0.2, 0.2, 0.22, null]}, "highest_power_factor_over_relaxation_time_1e10_W_per_m_K2_s": {"300 K": 1.8, "600 K": 5.1, "900 K": 9.3}, "doping_at_that_power_factor_per_cm3": {"300 K": 7e+18, "600 K": 2e+19, "900 K": 4e+19}, "seebeck_coefficient_at_that_power_factor_microvolt_per_K": {"300 K": -131, "600 K": -131, "900 K": -131}, "gap_of_these_bands_eV": 1.21}, "structure": {"cell": {"a": 7.073, "c": 8.221}, "sites": [["Ag", "4d", 0, 0.5, 0.25], ["Ba", "2a", 0, 0, 0], ["Si", "2b", 0, 0, 0.5], ["Se", "8i", 0.1887, 0.1887, 0.3458]], "relaxed_in": "r²SCAN+rVV10", "starting_structure": "a calculated one from the Open Quantum Materials Database"}, "ground_state": {"method": "r²SCAN+rVV10", "program": "dft", "energy_above_hull_meV_per_atom": 0, "magnetic_order": "none"}, "notes_on_the_results": {"notes": ["The bands are r²SCAN's, corrected by a fit to HSE06's own levels at 39 k-points. Near the edges the fit misses a point that is left out of it by about 1 meV, on average.", "The bands have a gap of 1.21 eV, against a gap of 0.71 eV in r²SCAN with spin–orbit coupling.", "Within 0.3 eV of their bottom, the conduction bands have minima at Γ (one valley).", "The undoped values hang on the gap, and the coefficient above all on the assumption that electrons and holes have the same relaxation time. At 600 and 900 K they hold only for a perfect crystal, since a real one's defects can outnumber so few carriers. At 600 K the coefficient can be tens of μV/K off, since the sums count no state over 18 kT from the Fermi level. At 300 K the gap is too wide for the sums to give them.", "A null Seebeck coefficient at one doping is where the Fermi level would lie over 0.5 eV beyond the gap, which wasn't calculated."]}, "run_times": {"this_property": ["r²SCAN single point, 2 runs (8 atoms): 7 s (75 k-points) and 13 s (192 k-points) on 4 vCPUs (AMD EPYC).", "r²SCAN single point with band energies, 2 runs (8 atoms, 5×5×5 k-mesh): 11 s (bands at 6 k-points) and 25 s (bands at 66 k-points) on 4 vCPUs (AMD EPYC).", "r²SCAN+SOC single point with band energies, 5 runs (8 atoms, 5×5×5 k-mesh): from 12 s (bands at 5 k-points) to 30 s (bands at 55 k-points) on 16 vCPUs (AMD EPYC), summing to 1.8 min.", "Gaussian-process model of a hybrid's correction to the bands, 3 runs: 1 to 2 s each on 4 vCPUs (AMD EPYC), summing to 4 s.", "HSE06+SOC single point with band energies, 2 runs (8 atoms, 16 k-points, light settings): 4.0 min (bands at 19 k-points) and 6.0 min (bands at 15 k-points) on 16 vCPUs (AMD EPYC).", "BoltzTraP2, band interpolation and Boltzmann transport (8 atoms, 6 bands, 92 irreducible k-points): 8 s on 4 vCPUs (AMD EPYC).", "BoltzTraP2, band interpolation and search for valleys (8 atoms, 6 bands, 92 irreducible k-points): 7 s on 4 vCPUs (AMD EPYC).", "Together these used 3.2 vCPU-hours."]}}